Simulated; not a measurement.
{"formula": "FrCuH4", "space_group": "C2/m", "property": "spin–orbit splittings at the band edges", "method": {"name": "r²SCAN with spin–orbit coupling", "program": "dft", "known_error": "In our tests on 11 semiconductors with no atom heavier than tellurium, r²SCAN's split-off energies were typically 5% under the measured ones (in Carrier and Wei, arXiv:cond-mat/0403409), while its gaps are usually too narrow, and its spin splittings have had only one test against measurement (Sakano et al., arXiv:1205.3005)."}, "notes": ["The bands, and so the gap, were made self-consistent with spin–orbit coupling, with no atom moved.", "The crystal has an inversion, which with time reversal keeps every level twofold, so no band's spins are split.", "Coordinates of k are in the reciprocal axes of the conventional cell.", "The remaining notes are on the crystal's structure and ground state.", "Nearly all the compounds of Fr from which the hull is built are copies of like elements' compounds, so a missing competing phase is likelier than usual.", "The gap in r²SCAN is typically 20 to 30% too narrow, by our tests."], "structure": {"cell": {"a": 10.442, "b": 6.847, "c": 6.577, "beta": 100.4}, "sites": [["Fr", "4i", 0.2299, 0, 0.2331], ["Cu", "4i", 0.4102, 0, 0.8698], ["H", "4g", 0, 0.3179, 0], ["H", "4i", 0.2832, 0, 0.7105], ["H", "8j", 0.0124, 0.2878, 0.4496]], "relaxed_in": "r²SCAN", "starting_structure": "a guess, made by putting other elements into another crystal's structure, with its cell estimated from like compounds, by learned potentials and a fit to DFT's volumes"}, "values": {"r²SCAN_gap_without_the_coupling_eV": 1.86, "r²SCAN_gap_with_the_coupling_eV": 1.86, "valence_top_at": "zone-boundary point k = (1, 0, 0)", "conduction_bottom_at": "near k = (0.42, 0, 0.06)", "valence_spin_splitting_meV": 0, "valence_spin_splitting_coefficient_α_eV_Å": 0, "conduction_spin_splitting_meV": 0, "conduction_spin_splitting_coefficient_α_eV_Å": 0}, "ground_state": {"method": "r²SCAN", "program": "dft", "energy_above_hull_meV_per_atom": 12, "magnetic_order": "none"}, "notes_on_the_results": {"notes": ["Without the coupling, neither edge is a threefold level that lies clear of the other bands, so no split-off energy is given."]}, "run_times": {"this_property": ["r²SCAN+SOC single point with band energies (12 atoms, 48 k-points, with a search for the band edges over many further k-points): 72 s on 16 vCPUs (AMD EPYC)."]}}